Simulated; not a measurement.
{"formula": "Cs4Dy3HoSe8", "space_group": "R-3m", "property": "band gap", "method": {"name": "HSE06, without phonons or spin–orbit coupling", "program": "our DFT code", "known_error": "In our tests on six semiconductors with 4f electrons in the core, HSE06's gap was narrower than the measured one, mostly an edge of absorption, by 0.35 eV on average and by up to 0.6."}, "notes": ["Whether the gap is direct is left open, since the calculated cell is nearly 4 copies of a smaller one, whose bands it folds together.", "Real 4f levels can lie within the gap, and absorb light below it.", "The remaining notes are on the crystal's structure and ground state.", "Dy and Ho are calculated as trivalent, with their 4f electrons held in the core, so those moments and levels are left out. Their PAW files are pslibrary's, regenerated with an added f projector that was set by agreement with VASP."], "values": {"band_gap_eV": 2.56, "gap_type": null, "least_direct_gap_eV": null}, "structure": {"cell": {"a": 8.392, "c": 24.925}, "sites": [["Cs", "3a", 0, 0, 0], ["Cs", "9e", 0.5, 0, 0], ["Dy", "9d", 0.5, 0, 0.5], ["Ho", "3b", 0, 0, 0.5], ["Se", "6c", 0, 0, 0.2289], ["Se", "18h", 0.1662, 0.8338, 0.5621]], "relaxed_in": "r²SCAN+rVV10", "starting_structure": "a calculated one from the Alexandria database"}, "ground_state": {"method": "r²SCAN+rVV10", "program": "our DFT code", "energy_above_hull_meV_per_atom": 3, "band_gap_eV": 2.08, "magnetic_order_without_4f_moments": "none"}, "run_times": {"this_property": ["Our DFT code, HSE06 single point with band energies (16 atoms, 25 k-points, bands at 2 k-points): 4.5 min on 16 vCPUs (Intel Xeon)."]}}